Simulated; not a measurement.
{"film": "amorphous In–Ga–Zn oxide (In:Ga:Zn = 1:1:2)", "defect": "one added H", "method": "Plane-wave PAW DFT in VASP 6.6.1, with the potentials In_d, Ga_d_GW, Zn, O and H, at 450 eV, in a periodic amorphous cell of about 72 metal atoms, made self-consistent at the one k-point (¼, ¼, ¼). Each run begins with a rough one in PBEsol, which in a charged cell gives a BRMIX warning, as it starts from neutral atoms. Every run is a single point at a structure that r²SCAN relaxed in our DFT code, in a cell that a learned potential had quenched. A defect's structure is a minimum from a search about one site. It needn't be the lowest there, nor its charge the stable one. The cell has one defect for about 100 O, and a uniform background cancels any charge. Its O are matched to the perfect film's by the least movement, which also names any vacant site, and a distance from the defect is from the nearest of that site and its H. r²SCAN and LAK are meta-GGAs, and HSE06 is a screened hybrid. A shift is a core electron's binding energy, as XPS sees it, less its element's mean in the perfect cell. An initial-state shift has no hole, and is that of the depth of r²SCAN's 1s level, for the metals too. A shift with the hole comes from the cost in total energy of taking an electron from one atom's O 1s, In 3d, Ga 2p or Zn 2p shell and out of the cell, while the valence electrons relax, without spin, and the atoms and the other core electrons are held. That cost less the 1s level's depth is set against its mean over eight O, or two atoms of that metal, drawn at random from the perfect cell, and the difference is added to the initial-state shift. A defect's cell is aligned with the perfect one on the levels of the half of the atoms that lie furthest from the defect. The atoms described are any hydroxyl's O, the nearest metal to any H on metal and, where electrons are trapped, the nearby metal or pair of metals whose spheres gain most s electrons in r²SCAN. Beside an H, those must also match the metals that hold the electrons in our DFT code. If that leaves no O or no metal, the most changed one is added, which is that within 4 Å whose 1s level the defect moves most, up or down. In, Ga and Zn count as bonded to O within 2.65, 2.35 and 2.5 Å, and to H within 2.45, 2.2 and 2.25, and H to O within 1.3.", "film's_making": "The film is modelled by 8 cubic, periodic and stoichiometric cells of 162 atoms, with no surface and no hydrogen of their own. A learned potential cooled each from a melt, at 30 K/ps from 1,900 to 700 K, at no pressure. Most compositions were cooled more slowly, but those like this one then tend to crystallise. r²SCAN relaxed the cells to zero pressure, though a cube keeps a shear stress of about 1 GPa, and aged them: it put a vacancy (neutral, and +2) or a proton at each O, or a hydride beside each metal atom, relaxed, undid that and relaxed again, and kept any form that was over 0.04 eV lower with no O–O or metal–metal bond. A wider search can still find lower ones. A sputtered or ALD film isn't made so, and its structure may differ.", "known_errors": "An initial-state shift can have the wrong sign beside a defect: in our first 450 or so defects, r²SCAN's hole added 0.4 to 1.0 eV at a hydroxyl, and took 0.3 to 1.0 eV from a metal with trapped electrons, 0.2 ± 0.1 from a hydride's metal and 0.1 ± 0.2 from an O beside a vacancy. Beside a charged defect that was alone, with no free carriers, the shifts would be roughly 0.2 eV higher for each positive charge and lower for each negative one, which can be 100% of them, and that isn't added. The few drawn atoms leave the zero of the shifts with a hole unsure by about 0.04 eV, or 8% of a shift of 0.5 eV. In five defects' cells, a cutoff of 600 eV or four k-points moved r²SCAN's shifts by at most 0.01 eV, or 2% of their mean size. Between gases, such shifts were within about 5% of those of PySCF with all electrons, though each metal had only two or three gases. No larger cell was tried, and no second code has repeated a film.", "lab_check": "Against hydroxyls' measured O 1s shifts in eight crystalline hydroxides and oxyhydroxides, r²SCAN's were 14% (0.16 eV) off on average, mostly too small, which passes our bar of 25%. LAK's and HSE06's were 12% off. In amorphous InGaZnO₄, ZnGa₂O₄ and ZnAl₂O₄, seven separations of O 1s from a metal's line, less the same in that metal's own oxide, were 92% (0.23 eV) off in r²SCAN, which misses that bar, though the sources themselves scatter by 0.1 to 0.3 eV. The shifts of metal–metal bonds in GaSe and InSe had the right sign and were 33% too small, but are too few for a test. No shift at a vacancy or a hydride was checked.", "series": "XPS shifts: added H atoms in amorphous In–Ga–Zn oxide (In:Ga:Zn = 1:1:2)", "cell": {"name": "cell 8, site 133", "atoms_with_no_defect": "In18 Ga18 Zn36 O90", "side_Å": 12.73, "film's_density_g/cm³": 5.67}, "charge": "−1", "hydrogen_is": "a hydroxyl", "atoms_within_4_Å_of_the_defect_or_described_below,_by_their_numbers_in_this_cell,_xyz_in_Å": "H 162: 0.00 0.00 0.00; O 82: -0.13 -0.21 0.95; O 80: -0.33 -0.33 -1.75; Zn 43: -0.91 -2.10 0.89; Zn 47: -1.57 1.03 1.72; Zn 59: 1.37 -0.25 2.26; O 78: 0.83 2.57 0.55; Ga 23: 1.31 -0.19 -2.51; O 133: -2.42 1.49 -0.13; In 13: -1.59 1.35 -2.27; O 102: -2.61 -1.16 1.22; Zn 44: -1.61 -1.91 -2.14; O 97: 2.91 0.67 1.44; Zn 65: -3.37 -0.24 -0.28; O 107: 0.44 1.17 3.20; O 137: 2.93 -0.71 -1.74; Zn 37: 3.46 -1.04 0.19; O 118: 1.96 1.57 -2.68; O 106: -1.74 -3.29 -0.66; O 74: -2.99 -0.55 -2.25; In 17: 2.83 2.58 0.27; O 136: 1.16 -3.23 -1.89; Zn 52: 0.16 3.87 -0.74; O 99: -0.42 3.14 -2.38; In 4: 1.00 -3.52 1.94", "about_this_form": ["A wider search in r²SCAN has since found a lower form at this site and charge.", "In r²SCAN this form's highest filled level lies over the conduction edge or within 0.3 eV of it, so in a larger cell the band may take its electrons.", "Its H is bonded as at charge +1, and metals nearby trap the two further electrons. Except in Ga-rich films with no In, such forms nearly always lie over their site's form at +1 in HSE06, even with the Fermi level at the conduction edge.", "The film doesn't go back once this defect is undone, so its changes include a lasting rearrangement."], "atoms": [{"line": "O 1s of atom 82", "is": "a hydroxyl's O", "neighbours_(and_how_many_O_each_metal_has)": "Zn at 2.00 Å (4 O), Zn at 2.05 Å (3 O), Zn at 2.05 Å (6 O); H at 0.980 Å", "from_the_defect_Å": 0.98, "in_the_perfect_film": "Zn at 1.82 Å (4 O), Zn at 1.91 Å (4 O), In at 2.14 Å (6 O)", "moved_from_there_Å": 1.71, "initial-state_shift_in_r²SCAN_eV": 0.2, "of_which_the_change_from_the_perfect_film_eV": 1.1, "shift_with_the_hole_eV": {"r²SCAN": 0.76, "LAK": 0.8, "HSE06": 0.69}}, {"line": "In 3d of atom 4", "is": "a metal with a share of the trapped electrons", "neighbours": "O at 2.15, 2.25, 2.26, 2.26 and 2.47 Å; nearest metal Zn at 2.60 Å", "from_the_defect_Å": 4.14, "in_the_perfect_film": "O at 2.12, 2.14, 2.17, 2.18, 2.19 and 2.39 Å; nearest metal Zn at 3.12 Å", "moved_from_there_Å": 0.29, "s_electrons_gained_in_r²SCAN": 0.12, "initial-state_shift_in_r²SCAN_eV": -0.32, "of_which_the_change_from_the_perfect_film_eV": 0.25, "shift_with_the_hole_eV": {"r²SCAN": -0.91, "LAK": -0.96, "HSE06": -1.09}}, {"line": "Zn 2p of atom 43", "is": "a metal with a share of the trapped electrons", "neighbours": "O at 1.97, 2.05 and 2.12 Å; nearest metal In at 2.60 Å", "from_the_defect_Å": 2.46, "in_the_perfect_film": "O at 1.82, 1.99, 2.06 and 2.08 Å; nearest metal Zn at 2.66 Å", "moved_from_there_Å": 1.01, "s_electrons_gained_in_r²SCAN": 0.1, "initial-state_shift_in_r²SCAN_eV": 0.47, "of_which_the_change_from_the_perfect_film_eV": 0.54, "shift_with_the_hole_eV": {"r²SCAN": -0.46, "LAK": -0.57, "HSE06": -0.61}}], "other_atoms_within_4_Å": {"columns": "the atom (and its neighbours), its distance from the defect in Å, its initial-state shift in r²SCAN, and the change in that from the perfect film, in eV", "rows": ["O 80 (InGaZn, was InGaZn2) 1.81 0.05 -0.43", "Zn 47 (6 O, was 5 O) 2.54 0.02 -0.39", "Zn 59 (4 O) 2.66 -0.20 0.14", "O 78 (In2Zn) 2.76 -0.45 -0.18", "Ga 23 (4 O) 2.84 0.29 -0.12", "O 133 (In2Zn2) 2.84 -0.15 -0.16", "In 13 (6 O) 3.08 -0.09 -0.19", "O 102 (GaZn3) 3.10 -0.26 -0.71", "Zn 44 (4 O) 3.29 0.12 -0.40", "O 97 (In2Zn2) 3.31 0.00 -0.03", "Zn 65 (4 O) 3.39 -0.22 -0.34", "O 107 (InGaZn2) 3.43 -0.41 -0.49", "O 137 (InGaZn2) 3.48 0.09 0.03", "Zn 37 (4 O) 3.62 0.07 0.09", "O 118 (In2Ga) 3.67 0.02 0.01", "O 106 (GaZn3) 3.78 0.40 -0.14", "O 74 (In2Zn2) 3.78 -0.15 -0.19", "In 17 (5 O, was 4 O) 3.84 0.42 -0.03", "O 136 (In2Zn) 3.92 -0.58 0.01", "Zn 52 (4 O) 3.94 -0.52 0.04", "O 99 (In2Zn) 3.96 -0.98 -0.04"]}, "initial-state_shifts_in_r²SCAN_of_the_cell's_89_O_other_than_a_hydroxyl's": {"mean_change_from_the_perfect_film_of_the_12_within_4_Å_eV": -0.19, "greatest_eV": {"here": 0.78, "at_the_same_sites_in_the_perfect_film": 0.78}, "number_over_+0.8_eV": {"here": 0, "at_the_same_sites_in_the_perfect_film": 0}}, "rough_addition_to_the_shifts_beside_the_defect_if_it_were_alone,_with_no_background_or_free_carriers,_as_a_point_charge_in_the_film's_calculated_static_permittivity_eV": -0.23, "mean_seconds_for_one_hole_on_16_vCPUs,_with_the_last_two_starting_from_r²SCAN's_orbitals": {"the start in PBEsol": 227, "r²SCAN": 358, "LAK": 399, "HSE06": 2575}, "run_times": ["r²SCAN ground state, with core levels and field gradients, in VASP, 2 runs (162 to 163 atoms): 535 to 724 s each on 16 vCPUs (AMD EPYC, Intel Xeon).", "single points with a core hole in r²SCAN, then LAK, then HSE06, in VASP, 3 runs (163 atoms): 2,518 to 4,549 s each on 16 vCPUs (AMD EPYC, Intel Xeon).", "LAK ground state, with core levels and field gradients, in VASP (163 atoms): 906 s on 16 vCPUs (AMD EPYC).", "HSE06 ground state, with core levels and field gradients, in VASP (163 atoms): 2,375 s on 16 vCPUs (Intel Xeon)."]}